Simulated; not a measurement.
{"formula": "MgRh3In2", "space_group": "Cmmm", "property": "Bader charges", "method": {"name": "r²SCAN, with Bader's analysis of the density", "program": "our DFT code", "known_error": "In our tests on over 100 crystals, our DFT code's and VASP's mean charges of an element differed by 0.01 e in the median, and by about 0.3 e at most, in perchlorates, where our DFT code's match a calculation with all the electrons."}, "notes": ["Sites are numbered by element in the order of the structure's list, and are given only where an element's atoms differ by 0.05 e or more.", "A Bader charge is not an oxidation state: in a salt it's usually smaller, and in an alloy it also counts how the atoms share the space.", "Our own script averages the atoms' charges, and gives any maximum of the density on a bond between two like atoms of a non-metal or metalloid to those atoms.", "Electrons between the atoms, as in an electride, count as an atom's unless the density has a maximum there."], "values": {"mean_charges_e": {"Mg": 1.6, "Rh": -0.96, "In": 0.63}, "charges_of_unlike_sites_e": {"Rh1": -0.86, "Rh2": -1.0, "In1": 0.56, "In2": 0.7, "In3": 0.64}, "mean_basin_volumes_Å3": {"Mg": 5.3, "Rh": 20.0, "In": 14.9}}, "structure": {"cell": {"a": 4.485, "b": 13.451, "c": 6.315}, "sites": [["Mg", "4i", 0, 0.1687, 0], ["Rh", "4k", 0, 0, 0.2493], ["Rh", "8n", 0, 0.3332, 0.2487], ["In", "2b", 0.5, 0, 0], ["In", "2c", 0.5, 0, 0.5], ["In", "4j", 0, 0.1669, 0.5]], "relaxed_in": "r²SCAN", "starting_structure": "a calculated one from the Alexandria database"}, "ground_state": {"method": "r²SCAN", "program": "our DFT code", "energy_above_hull_meV_per_atom": 20, "magnetic_order": "none"}, "notes_on_the_results": {"notes": ["The remaining notes are on the crystal's structure and ground state.", "The crystal lies 20 meV per atom above another structure of this formula, one built by analogy with a form of ScRh₃In₂, in space group P-3m1."]}, "run_times": {"this_property": ["Our DFT code, r²SCAN single point with Bader charges (12 atoms, 480 k-points): 15 s on 16 vCPUs (Intel Xeon)."]}}